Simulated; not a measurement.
{"formula": "HfTiAsP", "space_group": "P-3m1", "property": "optical response and colour of a metal", "method": {"name": "r²SCAN", "program": "dft", "known_error": "In our tests on 21 metals, its reflectance near 633 nm missed the measured one by 4 percentage points in the median, but by 19 to 28 in copper, TiN and AuAl₂, and in an earlier test by 38 in VN."}, "notes": ["The spectrum is that of independent particles, without local fields or spin–orbit coupling. The free electrons' damping isn't calculated, but taken as 0.1 eV. The transitions between bands are smeared by 0.1 eV, and their lifetimes, which would smooth peaks and dips, are left out.", "A reflectance is a flat surface's at normal incidence, and the colour is that of its mirror reflection in daylight. They and ε are means over polarisations. The film is free-standing and has that mean ε, and the sunlight is AM1.5G. The sphere is far smaller than the wavelength, and a value for a range is a mean over photon energy.", "The lowest plasmon is taken as the first energy at which ε₁ rises through zero with an ε₂ under 2, or under 5 if that zero is sharp. The strongest peak of energy loss can lie far higher. Over 8 eV ε₁ often grazes zero, so the plasmon can be many eV wide, and another zero could have counted. Its energy hasn't been tested against measurement."], "structure": {"cell": {"a": 3.641, "c": 12.203}, "sites": [["Hf", "2d", "1/3", "2/3", 0.1185], ["Ti", "2d", "1/3", "2/3", 0.3949], ["As", "2d", "1/3", "2/3", 0.7383], ["P", "1a", 0, 0, 0], ["P", "1b", 0, 0, 0.5]], "relaxed_in": "r²SCAN", "starting_structure": "a calculated one from the Open Quantum Materials Database"}, "values": {"unscreened_plasma_energy_of_free_electrons_eV": 2.81, "least_unscreened_plasma_energy_over_polarisations_eV": 2.13, "polarisation_of_plasmon_and_onset": "across c", "lowest_plasmon_eV": 19.64, "interband_onset_eV": null, "reflectance_percent": {"450 nm": 44, "550 nm": 47, "633 nm": 51, "650 nm": 51}, "permittivity_at_633_nm": {"ε1": 2.2, "ε2": 20}, "interband_ε2": {"0.5 eV": 48, "0.75 eV": 42, "1 eV": 36, "1.25 eV": 30, "1.5 eV": 23, "2 eV": 20, "3 eV": 13, "5 eV": 9.0}, "colour_CIELAB": {"L*": 75, "a*": 2, "b*": 4, "C*": 4}, "sunlight_absorbed_by_an_opaque_piece_percent": 46, "daylight_through_a_10_nm_film_percent": 27, "width_of_hyperbolic_range_eV": 0.0, "absorption_of_a_small_sphere_in_water_um2_per_um3": {"400 to 700 nm": 14, "700 to 1350 nm": 5.5}, "mean_interband_ε2_from_800_to_2500_nm": 35}, "ground_state": {"method": "r²SCAN", "program": "dft", "energy_above_hull_meV_per_atom": 9, "magnetic_order": "none"}, "notes_on_the_results": {"notes": ["The free electrons' plasma energy is 2.81 eV (3.1 across c and 2.1 along c). The plasmon is given for light polarised across c, where the crystal conducts best. That polarisation's ε₁ first rises through zero at 0.61 eV, but with an ε₂ of 49 that is too damped to count as a plasmon. The lowest zero that is sharp, or has little loss, is the plasmon at 19.64 eV.", "For light polarised across c, the ε₂ of the transitions between bands is already over 1 at 0.3 eV, the lowest energy that is looked at, so no onset is given. A clear window, in which it stays under 1 just above the plasmon, is looked for only where the plasmon lies under 5 eV.", "At 633 nm, by axis, ε is 1.2 + 14i across c and 4.1 + 31i along c. Depending on the polarisation, it reflects 47% across c and 59% along c, a contrast of 12 points.", "The absorption of a small sphere of it in water has no strong, clear peak between 0.5 and 5 eV, but rises to 55 μm² per μm³ by 5 eV. The sphere's plasmon needs ε₁ near −3.5 and a small ε₂.", "From 2.05 eV to 3.62 eV, ε₁ is negative for one polarisation and positive for another, and that is the widest of several such stretches. But to count as hyperbolic it has to be larger in size than ε₂ in both, and no such range is 0.05 eV wide. Within that stretch it comes nearest at 2.72 eV, where ε is 5.9 + 11i across c and −4.2 + 16i along c."]}, "run_times": {"this_property": ["r²SCAN single point with independent-particle optics (8 atoms, 576 k-points, 122 bands, k·p interpolation between the k-points): 2.4 min on 4 vCPUs (Intel Xeon)."]}}